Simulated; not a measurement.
{"formula": "Mg2Co2Ga", "space_group": "P4/mbm", "property": "plasma frequency and Fermi velocity", "method": {"name": "r²SCAN", "program": "The DFT code and BoltzTraP2 26.3.1", "known_error": "In our tests on 28 metals, its plasma frequencies missed the measured ones by 13% in the median and were mostly too high, most of all in the magnets Fe and FeSn, at 1.7 and 2.6 times the measured."}, "notes": ["BoltzTraP2 interpolated the bands from 189 irreducible k-points. The sums over the Fermi surface are at 300 K, without spin–orbit coupling. The plasma frequency is Drude's, unscreened. All electrons are taken to have one mean free path λ, which isn't calculated. Correlations that make electrons heavier are left out.", "These are the figures of the magnetic order that is given, and can change much with that order.", "The remaining notes are on the crystal's structure and ground state.", "r²SCAN puts the magnetic metals Cr, Fe and Co too low in energy beside many of their compounds, so one that has been made can seem unstable, most of all where that element is among its competing phases.", "r²SCAN can give a metal moments that are too large, or that the real one lacks, and can choose the wrong order."], "caution": "Some of these results are doubtful; see the notes after them.", "structure": {"cell": {"a": 6.017, "c": 4.173}, "sites": [["Mg", "4g", 0.1702, 0.6702, 0], ["Co", "4h", 0.3698, 0.8698, 0.5], ["Ga", "2b", 0, 0, 0.5]], "relaxed_in": "r²SCAN", "starting_structure": "a calculated one from the Open Quantum Materials Database"}, "values": {"plasma_frequency_eV": 0.54, "rms_fermi_velocity_1e5_m_per_s": 1.99, "resistivity_times_mean_free_path_1e-16_ohm_m2": 423, "lowest_plasma_frequency_eV": 0.54, "highest_plasma_frequency_eV": 0.55, "resistivity_times_mean_free_path_along_best_axis_1e-16_ohm_m2": 359, "resistivity_times_mean_free_path_along_worst_axis_1e-16_ohm_m2": 660}, "ground_state": {"method": "r²SCAN", "program": "dft", "energy_above_hull_meV_per_atom": 77, "magnetic_order": "antiferromagnetic"}, "notes_on_the_results": {"notes": ["The plasma frequency is 0.54 eV in the ab plane and 0.55 along c, with a root mean square of 0.54. On their own k-mesh, these sums have 0.043 states per eV and atom at the Fermi level.", "The resistivity times λ is 359 × 10⁻¹⁶ Ω m² in the ab plane and 660 along c, with a harmonic mean of 423.", "In this method it has few carriers, whose number rests on a slight overlap of the bands, so these figures are only rough."]}, "run_times": {"this_property": ["r²SCAN single point with band energies, 5 runs (20 atoms, 294 k-points, spin-polarised): from 24 s (bands at 39 k-points) to 83 s (bands at 320 k-points) on 16 vCPUs (AMD EPYC), summing to 4.6 min.", "BoltzTraP2, band interpolation and Boltzmann transport, 3 runs (20 atoms, 14 bands): from 4 s (39 irreducible k-points) to 4 s (189 irreducible k-points) on 4 vCPUs (AMD EPYC), summing to 12 s.", "Together these used 75 vCPU-minutes."]}}